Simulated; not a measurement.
{"formula": "SnGeSe3", "space_group": "P-31m", "property": "Mössbauer parameters", "of": {"nucleus": "119Sn"}, "method": {"name": "r²SCAN+rVV10", "program": "dft", "known_error": "In our tests its isomer shifts missed 27 measured ones by 0.12 mm/s on average, and its splittings were typically a quarter off, and too large for tin(II)."}, "notes": ["The parameters are for atoms at rest. Velocities are for the γ ray of 23.87 keV. The splitting has the sign of eQVzz, for the excited level's tabulated quadrupole moment Q of −132 mb (Stone, IAEA, INDC(NDS)-0833, 2021).", "The isomer shift is against CaSnO₃ or SnO₂, from the density at the nucleus by a straight line that is fitted to the measured shifts of 27 sites. How well it ranks similar crystals hasn't been tested.", "Spin–orbit coupling is left out, which can move the gradients at and beside Sn. In our tests it moved some heavy elements' by next to nothing, and Bi's in Bi₂Se₃ by over half."], "structure": {"cell": {"a": 6.667, "c": 6.753}, "sites": [["Sn", "2c", "1/3", "2/3", 0], ["Ge", "2e", 0, 0, 0.1772], ["Se", "6k", 0.3392, 0, 0.2771]], "relaxed_in": "r²SCAN+rVV10", "starting_structure": "a calculated one from the Alexandria database"}, "values": {"sites": {"Sn": {"isomer_shift_mm_per_s": 2.96, "quadrupole_splitting_mm_per_s": 0.0, "Vzz_1e21_V_per_m2": 0.038, "asymmetry": 0, "Vzz_axis": "along c"}}}, "ground_state": {"method": "r²SCAN+rVV10", "program": "dft", "energy_above_hull_meV_per_atom": 28, "magnetic_order": "none"}, "notes_on_the_results": {"notes": ["By Löwdin's projections, Sn's valence shell holds 1.68 s and 1.88 p electrons, of which the p orbital along the axis of Vzz holds 0.63 electrons, and the two across it 0.63 each on average. These counts move charge from anions to cations, so they compare only between sites with like neighbours, and to about 0.03 electron. In our tests an imbalance of under 0.2 electron followed the gradient poorly. In a few test crystals an s electron was worth about +3.6 mm/s of shift, and a p electron −0.4.", "The remaining notes are on the crystal's structure and ground state.", "Another structure of this formula, one built by analogy with a form of SnGeS₃, in space group P2_1/c, lies 21 meV per atom below the crystal."]}, "run_times": {"this_property": ["r²SCAN+rVV10 single point with electric field gradients, 2 runs (10 atoms): 16 s (10×10×10 k-mesh) and 23 s (12×12×12 k-mesh) on 16 vCPUs (AMD EPYC).", "r²SCAN+rVV10 single point (10 atoms, 8×8×8 k-mesh): 16 s on 16 vCPUs (AMD EPYC).", "Together these used 15 vCPU-minutes."]}}